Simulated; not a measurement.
{"formula": "SmMoO4Br", "space_group": "P-1", "property": "band gap under pressure", "method": {"name": "r²SCAN, from cells of slightly less and more volume with the shape and atoms relaxed, at 0 K", "program": "our DFT code", "known_error": "In our tests of r²SCAN on nine mostly stiff crystals without moments, the gap's dE/d ln V was on average 1.0 eV from the measured one and its dE/dP 7 meV per GPa, though a soft crystal's error per GPa can be many times that; none of those tests used our PAW files with 4f in the core."}, "notes": ["The remaining notes are on the crystal's structure and ground state.", "Sm is calculated as trivalent, with its 4f electrons held in the core, so their moment and levels are left out. Its PAW file is pslibrary's, regenerated with an added f projector that was set by agreement with VASP.", "Sm's empty 4f level may really lie below the conduction band, and narrow the gap.", "The gap in r²SCAN is usually too narrow, unless a real 4f level lies inside it."], "structure": {"cell": {"a": 6.916, "b": 7.337, "c": 11.203, "alpha": 106.56, "beta": 107.13, "gamma": 92.11}, "sites": [["Sm", "2i", 0.1025, 0.3569, 0.2319], ["Sm", "2i", 0.1409, 0.1241, 0.7312], ["Mo", "2i", 0.2353, 0.8176, 0.1341], ["Mo", "2i", 0.2745, 0.5878, 0.6313], ["O", "2i", 0.1105, 0.0229, 0.1816], ["O", "2i", 0.1246, 0.6598, 0.1999], ["O", "2i", 0.1627, 0.794, 0.6991], ["O", "2i", 0.1751, 0.7312, 0.9634], ["O", "2i", 0.1791, 0.5055, 0.4593], ["O", "2i", 0.1923, 0.4253, 0.7032], ["O", "2i", 0.4605, 0.3691, 0.322], ["O", "2i", 0.4994, 0.8663, 0.2068], ["Br", "2i", 0.2444, 0.0252, 0.4839], ["Br", "2i", 0.3041, 0.2846, 0.0194]], "relaxed_in": "r²SCAN", "starting_structure": "a calculated one from the Materials Project"}, "values": {"gap_slope_with_pressure_meV_per_GPa": null, "gap_slope_with_log_volume_eV": null, "least_direct_gap_slope_with_log_volume_eV": null, "hydrostatic_bulk_modulus_GPa": null}, "ground_state": {"method": "r²SCAN", "program": "our DFT code", "energy_above_hull_meV_per_atom": 0, "band_gap_eV": 2.16, "magnetic_order_without_4f_moments": "none"}, "notes_on_the_results": {"notes": ["Under pressure the structure rearranges, with atoms moving by up to 0.17 Å, so the numbers that follow may be far off, and don't count as results. With 2% less and more volume (steps of 0.02 in ln V), and the shape and atoms relaxed, the pressure changes by +1.08 and −1.06 GPa, which is a bulk modulus of 53.3 GPa. Each 1% of volume changes a by 0.28%, b by 0.29% and c by 0.74%, and the angles too. The r²SCAN gap changes by +96 meV when squeezed and by −86 meV when stretched, so dE/d ln V is −4.56 eV and dE/dP is 85.5 meV per GPa. The least direct gap changes by +59 meV when squeezed and by −78 meV when stretched. Those make no single slope. The squeezed side alone gives a dE/d ln V of −2.96 eV and the stretched side −3.88, and neither counts as a result."]}, "run_times": {"this_property": ["Our DFT code, r²SCAN relaxation in a fixed cell, 11 runs (28 atoms, 96 k-points): from 50 s (3 steps) to 2.1 min (6 steps) on 16 vCPUs (AMD EPYC), summing to 14 min.", "Our DFT code, r²SCAN single point with band energies, 3 runs (28 atoms, bands at 54 k-points): from 13 s (20 k-points) to 21 s (24 k-points) on 16 vCPUs, summing to 54 s.", "Together these used 4.1 vCPU-hours."]}}